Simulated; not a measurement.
{"material": "amorphous SiO₂/largely crystalline HfO₂ with an oxide layer of 50% Rb and 50% Zr", "family": "dipole layers between amorphous silica and largely crystalline hafnia", "design": {"dopant": "Rb", "codopant": "Zr", "share": 50}, "added_cations_1e14_per_cm2": {"Rb": 3.63, "Zr": 3.63}, "method": "Learned potentials made this structure. NEP89 quenched the two films, and PET-MAD relaxed them, and then, with every mass set to 25 u, melted the middle of the stack at 5000 K, held it at 3200 K for 4.5 ps, cooled it to 1400 K in 9 ps and then to 100 K, and relaxed it. r²SCAN at 500 eV (PAW, Γ point, dipole correction) then relaxed it for up to 12 steps, towards 0.12 eV/Å. Atoms tagged 0 stayed where the potentials put them, and those tagged 2 moved as one body. The undoped stacks' and crystalline oxides' values were calculated beforehand in the DFT code, with the same PAW files. A threshold shift is the vacuum step of a blank, which is the same stack with a layer of HfO₂, less this stack's.", "check_against_measurements": "This method missed its check: for six elements, differences between mean shifts were 0.32 V off, where 0.25 was allowed and predicting no change gives 0.44. That supports a large change's direction, and not its size. The other quantities are unchecked. No measured shift was compared for Rb. No measured shift was compared for Zr.", "limits": "There is no silicon channel, gate metal or fixed charge, and the layer was put at the interface by hand. The potentials have no explicit long-range electrostatics. PET-MAD's energies favour large dipoles more than r²SCAN's do, so it probably exaggerates differences between layers. The slab's free faces can set its gap. The melt's height is fixed by an assumed volume for each oxide, which the added thickness mostly repeats.", "note": "This is one small glass. Its step scatters from glass to glass by 0.6 to 1.2 V, depending on the layer, so only the mean of many is a prediction. A state's shares are as the DFT code divides it among the atoms, and another division would give other shares.", "zero_of_the_shifts": "The blank only adds HfO₂ to HfO₂, which should shift nothing, yet its vacuum step lies 0.26 ± 0.05 V from that of the stack with no layer, for an unknown cause. So the zero of these shifts is unsure by about that much, and those from the blank were mostly more negative than the measured ones.", "threshold_shift_of_all_cells_V": {"mean": -1.13, "standard_error": 0.084, "cells": 127, "mean_from_the_stack_with_no_layer": -0.869}, "r2SCAN": {"vacuum_step_hafnia_less_silica_eV": 0.102, "slab_gap_eV": 4.146, "highest_filled_state_shares": {"Si": 0.0, "O": 0.95, "Hf": 0.05, "Zr": 0.0, "Rb": 0.0}, "lowest_empty_state_shares": {"Si": 0.29, "O": 0.67, "Hf": 0.0, "Zr": 0.0, "Rb": 0.03}, "threshold_shift_V": -2.077, "largest_force_left_eV_per_angstrom": 0.079, "dopants": {"Rb": {"effective_coordination_number": 6.71, "oxygen_bond_angstrom": 3.018, "share_of_its_oxygens_on_Si": 0.56, "share_of_its_oxygens_on_Hf": 0.41}, "Zr": {"effective_coordination_number": 4.87, "oxygen_bond_angstrom": 2.038, "share_of_its_oxygens_on_Si": 0.12, "share_of_its_oxygens_on_Hf": 0.82}}, "Si_O_Si_bridges": 47, "oxygens_on_one_Si": 3, "O_O_bonds": 0}, "structure_from_the_learned_potentials": {"cell_angstrom": [10.5, 10.5, 29.0], "elements": "Si Si O O O Si O Si Si O O Si O O Si O O O O O O Si O O Si Si Si Si O O O Si O O O O Si O Si O O O O O Si O O O Si O O Si O Si O O Si O O O Si O Si O O O O O Si O Si O O O O Hf O Hf O Hf O O Hf O Hf Hf O O Hf O O O Hf O Hf O Hf O O O Hf O Hf O Hf Hf O Hf O O O O O O O O O O O O Hf O O O O Hf Hf O O Hf O O O Hf Hf Hf O Hf O O Hf O O O O O Zr O O O Rb O Zr Rb Rb O O Zr Rb O Zr O", "tags": "011011000100011110110110101111011001110111111100100100111010000011000100212111112222122221121212211111221112212111212121221212121222212221112211111111111111111111", "positions_angstrom": [[5.265, 9.789, 6.072], [7.565, 5.767, 9.082], [1.489, 6.079, 13.223], [4.364, 3.748, 6.477], [8.653, 5.334, 10.212], [2.947, 5.366, 13.086], [2.082, 4.79, 7.128], [4.171, 7.804, 8.085], [0.012, 1.104, 6.799], [3.635, 9.563, 11.803], [4.382, 6.175, 7.805], [0.307, 8.926, 5.807], [2.952, 1.602, 7.282], [9.623, 1.421, 12.912], [9.228, 8.388, 11.226], [8.097, 3.529, 13.035], [6.731, 5.604, 12.175], [5.263, 8.869, 7.45], [10.074, 3.447, 11.265], [9.702, 9.891, 11.472], [6.665, 4.502, 8.598], [3.681, 7.921, 11.29], [1.791, 2.925, 9.027], [0.81, 10.486, 5.911], [0.074, 0.139, 12.625], [8.231, 9.89, 6.044], [1.02, 6.759, 11.815], [6.552, 7.059, 11.452], [2.829, 3.869, 12.438], [1.465, 0.695, 11.985], [0.596, 0.721, 8.297], [6.822, 3.966, 12.171], [0.039, 3.594, 13.996], [3.448, 6.298, 5.436], [4.139, 8.991, 5.146], [7.727, 8.143, 11.754], [2.9, 0.401, 11.339], [6.865, 3.127, 10.726], [2.056, 1.378, 8.615], [1.98, 7.911, 11.257], [9.311, 8.195, 9.626], [3.835, 4.659, 18.288], [6.562, 6.792, 9.843], [5.414, 3.449, 12.814], [10.141, 4.672, 10.203], [3.956, 1.595, 11.679], [1.498, 8.148, 5.016], [10.365, 4.466, 8.604], [9.655, 3.031, 12.792], [6.758, 9.815, 5.386], [2.825, 8.132, 7.227], [5.813, 3.482, 9.504], [8.307, 6.558, 7.897], [2.994, 7.885, 5.619], [4.022, 8.02, 9.659], [2.808, 0.471, 9.703], [4.134, 3.184, 11.81], [8.932, 0.849, 6.436], [10.054, 7.342, 12.106], [9.318, 9.075, 5.118], [3.603, 5.219, 6.697], [0.397, 2.699, 6.688], [4.455, 2.186, 7.084], [5.073, 0.924, 6.246], [4.489, 3.884, 10.36], [0.838, 5.638, 10.66], [5.297, 2.321, 8.482], [10.45, 8.149, 7.226], [1.056, 3.74, 7.797], [5.311, 7.965, 11.854], [9.045, 8.014, 8.055], [8.076, 9.159, 7.477], [2.087, 5.785, 23.924], [3.758, 10.048, 18.544], [9.082, 5.785, 23.92], [9.029, 8.684, 18.502], [7.256, 7.526, 18.209], [3.87, 6.106, 19.797], [3.686, 6.332, 12.013], [7.367, 0.866, 19.853], [9.076, 2.976, 23.98], [2.081, 0.535, 23.93], [0.334, 1.827, 23.558], [0.337, 0.573, 21.974], [9.047, 3.506, 18.655], [9.089, 9.664, 22.46], [9.087, 0.536, 23.932], [0.333, 3.299, 22.172], [3.834, 7.075, 23.556], [3.869, 2.065, 17.926], [5.558, 7.271, 20.059], [5.584, 8.225, 23.983], [7.301, 6.17, 19.87], [5.58, 0.534, 23.916], [2.087, 8.654, 18.663], [7.342, 0.568, 21.974], [2.085, 4.412, 22.453], [9.071, 4.731, 20.34], [2.136, 7.208, 20.107], [1.964, 9.913, 20.304], [5.706, 3.515, 18.544], [5.607, 9.965, 20.286], [9.08, 4.41, 22.454], [7.32, 5.821, 21.974], [0.324, 6.161, 19.871], [3.862, 0.939, 19.948], [2.247, 9.491, 16.431], [5.577, 4.415, 22.457], [2.087, 2.977, 23.981], [9.054, 7.241, 20.008], [2.084, 8.227, 23.982], [0.302, 10.063, 18.191], [0.393, 7.557, 18.31], [2.104, 1.973, 20.0], [7.339, 8.545, 22.171], [9.129, 1.981, 20.092], [5.58, 5.783, 23.935], [9.139, 9.946, 20.261], [3.822, 0.566, 21.969], [0.312, 2.288, 18.171], [5.585, 9.656, 22.453], [5.577, 2.975, 23.981], [2.133, 4.712, 20.316], [3.836, 8.542, 22.163], [7.371, 10.033, 18.369], [3.829, 1.826, 23.55], [0.163, 2.989, 15.915], [3.832, 3.289, 22.156], [5.558, 4.725, 20.281], [7.334, 7.074, 23.558], [0.337, 8.545, 22.161], [0.339, 5.822, 21.969], [7.327, 3.295, 22.162], [0.303, 0.827, 19.794], [0.337, 7.079, 23.552], [2.086, 9.663, 22.455], [3.839, 5.818, 21.972], [5.622, 8.765, 18.551], [9.054, 3.733, 16.592], [5.308, 9.675, 16.54], [7.33, 1.829, 23.552], [9.09, 8.225, 23.984], [5.542, 2.019, 20.022], [7.337, 4.805, 18.419], [7.363, 2.268, 18.332], [5.702, 3.712, 16.491], [0.24, 9.771, 15.92], [9.202, 8.718, 16.432], [1.996, 3.622, 16.489], [3.895, 1.738, 15.135], [4.067, 7.94, 14.765], [0.358, 9.689, 13.877], [3.784, 0.356, 16.612], [6.17, 10.294, 10.179], [7.841, 6.02, 15.782], [10.208, 1.119, 15.722], [3.675, 5.203, 14.513], [3.922, 3.599, 15.789], [7.324, 1.241, 15.711], [0.34, 4.767, 18.451], [2.025, 3.526, 18.638], [3.835, 7.55, 18.211]]}, "structure_after_r2SCAN": {"cell_angstrom": [10.5, 10.5, 29.0], "elements": "Si Si O O O Si O Si Si O O Si O O Si O O O O O O Si O O Si Si Si Si O O O Si O O O O Si O Si O O O O O Si O O O Si O O Si O Si O O Si O O O Si O Si O O O O O Si O Si O O O O Hf O Hf O Hf O O Hf O Hf Hf O O Hf O O O Hf O Hf O Hf O O O Hf O Hf O Hf Hf O Hf O O O O O O O O O O O O Hf O O O O Hf Hf O O Hf O O O Hf Hf Hf O Hf O O Hf O O O O O Zr O O O Rb O Zr Rb Rb O O Zr Rb O Zr O", "tags": "011011000100011110110110101111011001110111111100100100111010000011000100212111112222122221121212211111221112212111212121221212121222212221112211111111111111111111", "positions_angstrom": [[5.265, 9.789, 6.072], [7.533, 5.791, 9.078], [1.524, 6.265, 13.148], [4.364, 3.748, 6.477], [8.633, 5.396, 10.202], [2.981, 5.569, 12.966], [2.082, 4.79, 7.128], [4.171, 7.804, 8.085], [0.012, 1.104, 6.799], [3.645, 9.65, 11.802], [4.382, 6.175, 7.805], [0.307, 8.926, 5.807], [2.952, 1.602, 7.282], [9.651, 1.634, 12.911], [9.18, 8.486, 11.227], [8.078, 3.643, 13.007], [6.656, 5.64, 12.094], [5.263, 8.869, 7.45], [10.106, 3.57, 11.251], [9.562, 10.0, 11.575], [6.665, 4.502, 8.598], [3.656, 8.029, 11.244], [1.793, 2.926, 9.018], [0.81, 10.486, 5.911], [0.002, 0.292, 12.657], [8.231, 9.89, 6.044], [1.011, 6.914, 11.748], [6.489, 7.102, 11.406], [2.839, 4.022, 12.46], [1.397, 0.704, 11.935], [0.596, 0.721, 8.297], [6.796, 4.017, 12.143], [-0.007, 3.966, 13.927], [3.448, 6.298, 5.436], [4.139, 8.991, 5.146], [7.684, 8.162, 11.713], [2.858, 0.457, 11.345], [6.862, 3.14, 10.716], [2.056, 1.378, 8.615], [1.947, 8.09, 11.201], [9.304, 8.285, 9.623], [3.707, 5.59, 18.337], [6.517, 6.834, 9.792], [5.414, 3.477, 12.8], [10.136, 4.771, 10.182], [3.854, 1.681, 11.734], [1.498, 8.148, 5.016], [10.365, 4.466, 8.604], [9.661, 3.236, 12.789], [6.758, 9.815, 5.386], [2.825, 8.132, 7.227], [5.801, 3.486, 9.509], [8.307, 6.558, 7.897], [2.994, 7.885, 5.619], [4.012, 8.123, 9.625], [2.82, 0.504, 9.708], [4.101, 3.257, 11.845], [8.932, 0.849, 6.436], [10.052, 7.477, 12.101], [9.318, 9.075, 5.118], [3.603, 5.219, 6.697], [0.397, 2.699, 6.688], [4.455, 2.186, 7.084], [5.073, 0.924, 6.246], [4.477, 3.889, 10.359], [0.793, 5.804, 10.585], [5.297, 2.321, 8.482], [10.45, 8.149, 7.226], [1.056, 3.74, 7.797], [5.27, 8.013, 11.845], [9.045, 8.014, 8.055], [8.076, 9.159, 7.477], [1.949, 6.851, 23.952], [3.639, 10.978, 18.598], [8.944, 6.851, 23.948], [8.869, 9.678, 18.596], [7.119, 8.496, 18.289], [3.719, 7.079, 19.842], [3.606, 6.387, 11.723], [7.228, 1.883, 19.883], [8.938, 4.041, 24.008], [1.943, 1.6, 23.958], [0.195, 2.892, 23.586], [0.199, 1.639, 22.002], [8.926, 4.498, 18.632], [8.951, 10.73, 22.488], [8.949, 1.602, 23.959], [0.195, 4.365, 22.199], [3.696, 8.141, 23.584], [3.713, 2.946, 17.805], [5.408, 8.27, 20.123], [5.446, 9.29, 24.011], [7.171, 7.155, 19.906], [5.442, 1.6, 23.944], [1.933, 9.629, 18.751], [7.204, 1.633, 22.001], [1.947, 5.478, 22.48], [8.94, 5.747, 20.341], [1.981, 8.22, 20.188], [1.836, 10.964, 20.334], [5.61, 4.524, 18.551], [5.469, 11.005, 20.328], [8.942, 5.476, 22.482], [7.182, 6.887, 22.002], [0.183, 7.141, 19.897], [3.719, 1.934, 19.956], [2.102, 10.268, 16.537], [5.439, 5.48, 22.484], [1.949, 4.043, 24.008], [8.926, 8.255, 20.074], [1.946, 9.293, 24.01], [0.16, 11.007, 18.252], [0.257, 8.516, 18.33], [1.982, 3.004, 19.976], [7.201, 9.611, 22.199], [9.018, 3.012, 20.083], [5.442, 6.848, 23.962], [8.988, 10.993, 20.297], [3.684, 1.631, 21.996], [0.196, 3.23, 18.127], [5.447, 10.722, 22.481], [5.439, 4.041, 24.008], [1.978, 5.728, 20.319], [3.697, 9.607, 22.191], [7.207, 11.017, 18.425], [3.691, 2.891, 23.578], [0.062, 3.75, 15.941], [3.693, 4.355, 22.183], [5.45, 5.748, 20.294], [7.196, 8.14, 23.586], [0.199, 9.611, 22.189], [0.201, 6.888, 21.997], [7.189, 4.361, 22.189], [0.176, 1.839, 19.81], [0.199, 8.144, 23.58], [1.948, 10.729, 22.482], [3.701, 6.884, 22.0], [5.488, 9.722, 18.64], [8.986, 4.624, 16.54], [5.165, 10.385, 16.588], [7.192, 2.894, 23.58], [8.951, 9.291, 24.011], [5.376, 3.041, 19.996], [7.235, 5.796, 18.415], [7.244, 3.25, 18.343], [5.579, 4.628, 16.513], [0.093, 10.513, 16.005], [8.966, 9.642, 16.535], [1.861, 4.559, 16.434], [3.812, 2.397, 15.114], [3.569, 8.146, 15.41], [0.266, 9.997, 14.016], [3.664, 1.082, 16.612], [6.195, 10.416, 10.392], [7.679, 6.963, 15.854], [10.133, 1.854, 15.726], [3.775, 5.61, 14.35], [3.82, 4.21, 15.859], [7.216, 1.984, 15.804], [0.206, 5.744, 18.45], [1.882, 4.531, 18.612], [3.667, 8.471, 18.275]]}, "run_times": ["melt and quench of 2 cells with the learned potential PET-MAD, 64 runs (162 atoms): 2,123 to 4,220 s each on 4 vCPUs (AMD EPYC, Intel Xeon).", "r²SCAN relaxation, 127 runs (162 atoms): 100 to 1,238 s each on 16 vCPUs (AMD EPYC, Intel Xeon).", "HSE06 single point, 4 runs (162 atoms): 411 to 592 s each on 16 vCPUs (AMD EPYC)."]}